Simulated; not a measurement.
{"formula": "ReSeS", "space_group": "P-1", "property": "Bader charges", "method": {"name": "r²SCAN+rVV10, with Bader's analysis of the density", "program": "our DFT code", "known_error": "In our tests on over 100 crystals, our DFT code's and VASP's mean charges of an element differed by 0.01 e in the median, and by about 0.3 e at most, in perchlorates, where our DFT code's match a calculation with all the electrons."}, "notes": ["Sites are numbered by element in the order of the structure's list, and are given only where an element's atoms differ by 0.05 e or more.", "A Bader charge is not an oxidation state: in a salt it's usually smaller, and in an alloy it also counts how the atoms share the space.", "Our own script averages the atoms' charges, and gives any maximum of the density on a bond between two like atoms of a non-metal or metalloid to those atoms.", "The values leave out spin–orbit coupling.", "The remaining notes are on the crystal's structure and ground state.", "The gap in r²SCAN+rVV10 is typically 20 to 30% too narrow, by our tests.", "With spin–orbit coupling a gap in r²SCAN+rVV10 is usually too narrow, so it needn't be nearer the real one than the gap without."], "structure": {"cell": {"a": 6.484, "b": 6.645, "c": 6.549, "alpha": 90.24, "beta": 104.97, "gamma": 118.58}, "sites": [["Re", "2i", 0.0105, 0.2066, 0.0027], ["Re", "2i", 0.4358, 0.182, 0.0085], ["Se", "2i", 0.2526, 0.6278, 0.207], ["Se", "2i", 0.2745, 0.3972, 0.7686], ["S", "2i", 0.2332, 0.8553, 0.755], ["S", "2i", 0.2396, 0.1032, 0.2775]], "relaxed_in": "r²SCAN+rVV10", "starting_structure": "a calculated one from the Open Quantum Materials Database"}, "values": {"mean_charges_e": {"Re": 0.98, "Se": -0.42, "S": -0.56}, "charges_of_unlike_sites_e": {"Se1": -0.47, "Se2": -0.37}, "mean_basin_volumes_Å3": {"Re": 13.5, "Se": 24.1, "S": 21.5}}, "ground_state": {"method": "r²SCAN+rVV10", "program": "our DFT code", "energy_above_hull_meV_per_atom": 0, "magnetic_order": "none"}, "run_times": {"this_property": ["Our DFT code, r²SCAN+rVV10 single point with Bader charges (12 atoms, 180 k-points): 18 s on 16 vCPUs (AMD EPYC)."]}}